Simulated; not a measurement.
{"formula": "Sr2ZnSbAs", "space_group": "Cmc2_1", "property": "spin–orbit splittings at the band edges", "method": {"name": "r²SCAN with spin–orbit coupling", "program": "dft", "known_error": "In our tests on 11 semiconductors with no atom heavier than tellurium, r²SCAN's split-off energies were typically 5% under the measured ones (in Carrier and Wei, arXiv:cond-mat/0403409), while its gaps are usually too narrow, and its spin splittings have had only one test against measurement (Sakano et al., arXiv:1205.3005)."}, "notes": ["The bands, and so the gap, were made self-consistent with spin–orbit coupling, with no atom moved.", "Coordinates of k are in the reciprocal axes of the conventional cell."], "caution": "Some of these results are doubtful; see the notes after them.", "values": {"r²SCAN_gap_without_the_coupling_eV": 0.45, "r²SCAN_gap_with_the_coupling_eV": 0.39, "valence_top_at": "near k = (0.01, 0.02, 0)", "conduction_bottom_at": "near k = (0.49, 0.04, 0)", "valence_spin_splitting_meV": 14, "valence_spin_splitting_coefficient_α_eV_Å": 0.69, "conduction_spin_splitting_meV": 5}, "structure": {"cell": {"a": 4.413, "b": 18.489, "c": 7.269}, "sites": [["Sr", "4a", 0, 0.0122, 0], ["Sr", "4a", 0, 0.1946, 0.2498], ["Zn", "4a", 0, 0.3747, 0.0809], ["Sb", "4a", 0, 0.1657, 0.7495], ["As", "4a", 0, 0.4281, 0.7752]], "relaxed_in": "r²SCAN+rVV10", "starting_structure": "a calculated one from the Open Quantum Materials Database"}, "ground_state": {"method": "r²SCAN+rVV10", "program": "dft", "energy_above_hull_meV_per_atom": 2, "magnetic_order": "none"}, "notes_on_the_results": {"notes": ["Without the coupling, the valence edge at Γ has three levels within 664 meV. With it, the second pair of levels there lies 446 meV lower than the first, and the third 794 meV lower. The closest fit to one threefold level has a split-off energy of 353 meV. That doesn't count as a value, since levels so far apart may be unrelated, and fit by chance.", "Without the coupling, the conduction edge isn't a threefold level that lies clear of the other bands, so it gets no split-off energy.", "Spins at the valence edge: the band's two branches lie 14 meV apart. The edge lies 0.012 Å⁻¹ from Γ, where time reversal makes them meet, and 2.6 meV higher than the band there. Near Γ they part by 2αk, with a linear coefficient α of 0.69 eV Å along [1 0 0] and next to nothing across it. The spins keep mostly to one axis, along [0 1 0]. Their component along it makes up 100% of their squared length, with each direction of k weighted by its splitting squared. Rashba's pattern makes up 44% of the spins' squared length, with the same weights.", "Spins at the conduction edge: the band's two branches lie 4.6 meV apart. The edge lies 0.157 Å⁻¹ from the zone-boundary point k = (0.5, 0.5, 0), where time reversal makes them meet, and 34 meV lower than the band there. That is more than the splitting, so the edge has been moved by something else, and no linear coefficient describes it. Close to that point the band's branches part by 2αk, with α of 0.09 eV Å roughly along [1 0 0] and next to nothing across it, which doesn't count as the edge's.", "The remaining notes are on the crystal's structure and ground state.", "The crystal's relaxation moved far from the starting structure.", "In r²SCAN+rVV10, a gap as narrow as this crystal's is often half the real one, or less."]}, "run_times": {"this_property": ["r²SCAN single point, 2 runs (10 atoms): 10 s (36 k-points) and 23 s (120 k-points) on 4 vCPUs (AMD EPYC).", "r²SCAN single point with band energies (10 atoms, 120 k-points, bands at 102 k-points): 13 s on 16 vCPUs (AMD EPYC).", "r²SCAN single point with band energies, 3 runs (10 atoms, 120 k-points): from 19 s (bands at 11 k-points) to 26 s (bands at 29 k-points) on 4 vCPUs (AMD EPYC), summing to 68 s.", "r²SCAN+SOC single point with band energies (10 atoms, 48 k-points, with a search for the band edges over many further k-points): 48 s on 16 vCPUs (AMD EPYC).", "Together these used 23 vCPU-minutes."]}}